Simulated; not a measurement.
{"formula": "Ba2MgAsP", "space_group": "Cmc2_1", "property": "Seebeck coefficient against doping and temperature", "of": {"carriers": "holes"}, "method": {"name": "Boltzmann equation at a constant relaxation time, on r²SCAN's bands with spin–orbit coupling and without rVV10", "program": "The DFT code and BoltzTraP2 26.3.1", "known_error": "In our only tests with gaps over 1 eV in r²SCAN, on three oxides and TiCoSb, whose gaps reach 2.2 eV, it fell short of all 14 measured coefficients, typically by a third. Our checks add no k-points between the lines that a note describes, so a value can occasionally be off by several times what they show, above all where many bands cross near an edge, as in a supercell."}, "notes": ["Each mass is that of one parabolic band with as many holes and the same conductivity or Seebeck coefficient.", "The values without an axis are for grains of all orientations side by side.", "While one sign of carrier conducts, the coefficient depends on how the relaxation time changes with energy, and not on its length. The second set of values has scattering in proportion to the density of states, which in doped crystals missed measurements by more, nearly always falling short, and sometimes had the wrong sign.", "Doping only moves the Fermi level in the static crystal's bands, which is crude at 10²¹ per cm³. Phonon drag and polarons are left out, and whether the crystal can be so doped or so heated isn't calculated.", "The remaining notes are on the crystal's structure and ground state.", "The gap in r²SCAN+rVV10 is typically 20 to 30% too narrow, by our tests."], "structure": {"cell": {"a": 4.539, "b": 17.186, "c": 7.99}, "sites": [["Ba", "4a", 0, 0.0417, 0], ["Ba", "4a", 0, 0.2008, 0.3191], ["Mg", "4a", 0, 0.4087, 0.1383], ["As", "4a", 0, 0.1686, 0.7116], ["P", "4a", 0, 0.4466, 0.8044]], "relaxed_in": "r²SCAN+rVV10", "starting_structure": "a calculated one, made by putting other elements into a structure from the Materials Project or the Crystallography Open Database and relaxing it with the learned potential PET-OMat"}, "values": {"net_doping_per_cm3": [1e+18, 1e+19, 1e+20, 1e+21], "seebeck_coefficient_microvolt_per_K": {"300 K": [463, 272, 126, 61], "600 K": [607, 411, 233, 102], "900 K": [684, 491, 300, 136]}, "seebeck_coefficient_with_scattering_by_density_of_states_microvolt_per_K": {"300 K": [387, 196, 46, 16], "600 K": [498, 302, 123, 23], "900 K": [562, 378, 188, 44]}, "seebeck_coefficient_by_axis_microvolt_per_K": {"a": {"300 K": [456, 265, 118, 60], "600 K": [598, 402, 226, 104], "900 K": [678, 486, 297, 137]}, "b": {"300 K": [466, 274, 122, 59], "600 K": [601, 404, 225, 101], "900 K": [679, 485, 294, 135]}, "c": {"300 K": [484, 294, 152, 65], "600 K": [636, 440, 257, 99], "900 K": [699, 506, 312, 133]}}, "conductivity_over_relaxation_time_1e18_per_ohm_m_s": {"300 K": [0.036, 0.34, 2.8, 19], "600 K": [0.025, 0.25, 2.3, 16], "900 K": [0.019, 0.19, 1.8, 14]}, "conductivity_over_relaxation_time_by_axis_1e18_per_ohm_m_s": {"a": {"300 K": [0.063, 0.61, 4.6, 28], "600 K": [0.042, 0.41, 3.7, 25], "900 K": [0.03, 0.3, 2.8, 21]}, "b": {"300 K": [0.025, 0.24, 2.0, 11], "600 K": [0.017, 0.17, 1.5, 10], "900 K": [0.012, 0.12, 1.2, 8.7]}, "c": {"300 K": [0.019, 0.19, 1.7, 17], "600 K": [0.017, 0.17, 1.6, 14], "900 K": [0.014, 0.14, 1.3, 11]}}, "undoped_seebeck_coefficient_microvolt_per_K": {"600 K": -430, "900 K": -369}, "undoped_seebeck_coefficient_with_scattering_by_density_of_states_microvolt_per_K": {"600 K": -794, "900 K": -613}, "undoped_seebeck_coefficient_by_axis_microvolt_per_K": {"a": {"600 K": -496, "900 K": -419}, "b": {"600 K": -231, "900 K": -207}, "c": {"600 K": -420, "900 K": -362}}, "undoped_conductivity_over_relaxation_time_1e18_per_ohm_m_s": {"600 K": 1.8e-05, "900 K": 0.0022}, "undoped_conductivity_over_relaxation_time_by_axis_1e18_per_ohm_m_s": {"a": {"600 K": 3.3e-05, "900 K": 0.0039}, "b": {"600 K": 9.9e-06, "900 K": 0.0011}, "c": {"600 K": 1.2e-05, "900 K": 0.0016}}, "undoped_carriers_of_each_sign_per_cm3": {"600 K": 230000000000000.0, "900 K": 3.2e+16}, "fermi_level_below_the_valence_band_top_eV": {"300 K": [-0.07, -0.01, 0.08, 0.23], "600 K": [-0.22, -0.1, 0.03, 0.21], "900 K": [-0.41, -0.23, -0.05, 0.17]}, "conductivity_mass_in_electron_masses": {"300 K": [0.79, 0.82, 1.0, 1.5], "600 K": [1.1, 1.1, 1.2, 1.7], "900 K": [1.5, 1.5, 1.6, 2.1]}, "seebeck_mass_in_electron_masses": {"300 K": [0.79, 0.81, 1.0, 2.1], "600 K": [1.2, 1.2, 1.4, 1.8], "900 K": [1.5, 1.5, 1.6, 1.8]}, "highest_power_factor_over_relaxation_time_1e10_W_per_m_K2_s": {"300 K": 7.5, "600 K": 18, "900 K": 26}, "doping_at_that_power_factor_per_cm3": {"300 K": 7e+20, "600 K": 6e+20, "900 K": 7e+20}, "seebeck_coefficient_at_that_power_factor_microvolt_per_K": {"300 K": 72, "600 K": 129, "900 K": 161}, "with_a_coefficient_of_at_least_100_microvolt_per_K": {"highest_power_factor_over_relaxation_time_1e10_W_per_m_K2_s": {"300 K": 5.4}, "doping_at_that_power_factor_per_cm3": {"300 K": 2e+20}, "seebeck_coefficient_at_that_power_factor_microvolt_per_K": {"300 K": 100}}, "gap_of_these_bands_eV": 1.27}, "ground_state": {"method": "r²SCAN+rVV10", "program": "dft", "energy_above_hull_meV_per_atom": 9, "magnetic_order": "none"}, "notes_on_the_results": {"notes": ["The bands have a gap of 1.27 eV, against a gap of 1.29 eV without spin–orbit coupling.", "Within 0.3 eV of their top, the valence bands have maxima at Γ (one valley), at Γ (one valley, 0.14 eV lower) and at Γ (one valley, 0.22 eV lower).", "The sums count the calculated bands' states within 1.2 eV of the band edges, with BoltzTraP2's limit on the Fermi function's argument (fd._FD_XMAX) set to 60. For the second set, our script finds the mean squared velocity at each energy in bins of 0.005 meV, on up to eight randomly shifted k-meshes.", "BoltzTraP2 interpolated the bands from 351 k-points that symmetry leaves distinct, and misses further points near the edges by about 1 meV. The crystal's lattice planes lie up to 8.6 Å apart, so each k-point near a band edge was put on a line of 16 across the zone, at right angles to those planes. As a check, the sums were repeated with lines of half as many, and with a Fourier series that is smoother from one line to the next, each time with other random shifts. That changes the given tables of Seebeck coefficients and conductivities by 1% or less, with a coefficient's size taken as at least 86 μV/K and at most 500.", "At 900 K and light doping, the undoped crystal's own electrons and holes shrink the second set's values. Those values then hang on the gap.", "The undoped values hang on the gap, and the coefficient above all on the assumption that electrons and holes have the same relaxation time. At 600 and 900 K they hold only for a perfect crystal, since a real one's defects can outnumber so few carriers. At 300 K so few carriers cross the gap that they aren't given.", "The highest power factor is sought among the dopings of 10¹⁷ to 10²¹ per cm³ that give the coefficient the carriers' own sign, and leave the Fermi level within 0.5 eV of the gap. At 300 K its coefficient is under 100 μV/K in size, so the carriers' own conduction of heat would leave a poor thermoelectric."]}, "run_times": {"this_property": ["r²SCAN single point, 2 runs (10 atoms): 9 s (45 k-points) and 19 s (144 k-points) on 4 vCPUs (AMD EPYC).", "r²SCAN single point with band energies, 2 runs (10 atoms, 45 k-points): 15 s (bands at 18 k-points) and 23 s (bands at 62 k-points) on 4 vCPUs (AMD EPYC).", "r²SCAN+SOC single point with band energies, 3 runs (10 atoms, 45 k-points): from 23 s (bands at 44 k-points) to 52 s (bands at 85 k-points) on 16 vCPUs (Intel Xeon), summing to 1.7 min.", "r²SCAN+SOC single point with band energies (10 atoms, 45 k-points, bands at 226 k-points): 3.1 min on 16 vCPUs (Intel Xeon).", "BoltzTraP2, band interpolation and Boltzmann transport, 3 runs (10 atoms, 24 bands): from 16 s (243 irreducible k-points) to 20 s (351 irreducible k-points) on 4 vCPUs (Intel Xeon), summing to 53 s.", "BoltzTraP2, band interpolation and search for valleys (10 atoms, 24 bands, 131 irreducible k-points): 3 s on 4 vCPUs (AMD EPYC).", "Together these used 86 vCPU-minutes."]}}